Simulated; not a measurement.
{"formula": "Zn2WO4", "space_group": "C2/c", "property": "point defect", "of": {"defect": "Co on Zn's site"}, "method": {"name": "r²SCAN supercell at one k-point, searched from several starting structures in PBEsol, corrected for its size, and set against HSE06's band edges", "program": "VASP 6.6.1, with our DFT code for the band edges and the permittivity, and pydefect 0.10.1 for the correction", "known_error": "Twenty-nine levels of Ti to Cu, nearly all in tetrahedral semiconductors, were 0.2 eV from measured ones on average, but both in gaps of over 3.5 eV were 0.8 too high; formation energies were 0.5 eV off for Schottky and Frenkel pairs, nearly all in halides, and a like calculation of neutral oxygen vacancies was 0.8 eV off."}, "notes": ["Charges from +3 to −3 were calculated, in a supercell of 70 atoms whose images lie 10.2 Å apart. There, at one mean-value k-point, away from Γ, VASP relaxed 40 defect structures with PBEsol, and then, with r²SCAN, the best at each charge that the defect held. A relaxation stops, often at its first step in the second functional, once it is predicted to gain under 4 meV more in the first or 8 meV in the second, and that gain is counted. One that runs out of steps may have up to 50 meV left. The size correction (after Kumagai and Oba) uses a static permittivity of 13 to 31 by axis.", "Where Co has a partly filled d or f shell, its levels are less sure, since r²SCAN misplaces such a shell.", "Only the nearest neighbours are listed, so longer bonds may be left out.", "The remaining notes are on the crystal's structure and ground state.", "The gap in r²SCAN is typically 20 to 30% too narrow, by our tests."], "caution": "Some of these results are doubtful; see the notes after them.", "structure": {"cell": {"a": 7.924, "b": 10.906, "c": 4.787, "beta": 115.23}, "sites": [["Zn", "8f", 0.1433, 0.1192, 0.4662], ["W", "4e", 0, 0.6029, 0.25], ["O", "8f", 0.1522, 0.4502, 0.1577], ["O", "8f", 0.1512, 0.2948, 0.676]], "relaxed_in": "r²SCAN", "starting_structure": "a calculated one from the Open Quantum Materials Database"}, "values": {"host_band_gap_eV": 1.87, "stable_charges": [1, 0, -1], "transition_levels": [{"charges": "+1/0", "above_valence_band_eV": 0.2, "below_conduction_band_eV": 1.67}, {"charges": "0/-1", "above_valence_band_eV": 1.09, "below_conduction_band_eV": 0.78}], "formation_energy_with_fermi_level_at_valence_band_top_eV": {"+1": 1.13, "0": 1.33, "-1": 2.42}, "formation_energy_with_fermi_level_in_mid_gap_eV": 1.33, "growth_for_these_energies": {"favours_the_defect": "most", "chemical_potentials_from_elements_at_0_K_eV": {"Co": 0.0, "Zn": -0.12}, "in_equilibrium_with": ["the phases into which the crystal would decompose, in its place", "solid ZnO from the Materials Project", "solid Zn₂W₃O₈ from our own calculations", "solid Co₂Zn₃ from our own calculations", "solid ZnWO₄ from the Materials Project"]}, "unpaired_electrons": {"+1": 2, "0": 3, "-1": 2}, "capture_of_a_carrier": {"charge_before": -1, "captures": "hole", "zero_phonon_line_eV": 1.09, "relaxation_energy_eV": 0.8, "mean_phonon_energy_meV": 20, "huang_rhys_factor": null, "classical_barrier_to_nonradiative_capture_eV": 0.03, "emission_peak_if_radiative_eV": null, "emission_width_at_300_K_eV": null}}, "ground_state": {"method": "r²SCAN", "program": "our DFT code", "energy_above_hull_meV_per_atom": 92, "magnetic_order": "none"}, "notes_on_the_results": {"notes": ["Aligned by the mean electrostatic potential, HSE06's valence-band top lies 0.14 eV below r²SCAN's, and its conduction-band bottom 0.36 eV above r²SCAN's, whose gap is 1.37 eV with the supercell's settings. These values leave out spin–orbit coupling, which narrows the ground state's gap by 0.05 eV. Unless it is said below, a deep level stays put while those edges move, so its depth changes by that edge's shift.", "At a charge of +1 the hole has a wide orbital made of the band's own states, so that hole's energy is counted from the valence-band top, and moves with it from r²SCAN to HSE06.", "At a charge of +1, with two unpaired electrons and 83% of the atoms' spin on one Co, it has 3 O at 1.89 to 1.94 Å, where Zn had 3 O at 1.99 to 2.22 Å and 1 Zn at 2.33 Å (of which 1 Zn is now 2.60 Å away), and lies 0.4 Å off the site. At a charge of 0, with three unpaired electrons and 88% of the atoms' spin on one Co, it has 3 O at 1.93 to 1.98 Å and 1 Zn at 2.43 Å, where Zn had 3 O at 1.99 to 2.22 Å and 1 Zn at 2.33 Å, and lies 0.3 Å off the site. At a charge of −1, with two unpaired electrons and 89% of the atoms' spin on one Co, it has 2 O at 1.98 to 2.03 Å and 1 Zn at 2.49 Å, where Zn had 3 O at 1.99 to 2.22 Å and 1 Zn at 2.33 Å (of which 1 O is now 3.24 Å away), and lies 1.0 Å off the site, and one Zn atom has moved 0.8 Å towards the defect's site.", "These energies put the crystal 92 meV per atom above its competing phases of other formulas, so it is taken as level with them, which narrows the chemical potentials' range or fixes them.", "At a charge of −1 the defect can capture a hole from the valence-band top, which frees 1.09 eV. The atoms then move, by 13.9 amu^½ Å in mass-weighted distance, and give 0.80 eV to phonons, so the emission peaks at 0.29 eV. Of that relaxation, 0.18 eV is the correction for the cell's size, mostly for the ions' polarisation beyond it. The motion and its forces are only those within the cell. By the forces that set off that motion, the phonons' mean energy is 20 meV, and so the Huang–Rhys factor is 40. That makes the band 0.30 eV wide at half its height in the cold, and 0.49 eV at 300 K. The two states' parabolas cross 0.03 eV up, which is the classical barrier to capture without light. Any error in HSE06's gap passes into these energies. Stiff modes rule the phonons' mean energy, and far softer ones the atoms' motion, so that Huang–Rhys factor can't be trusted. This isn't the light of a transition within Co's own d or f shells, which wasn't calculated. By these energies so much of what the capture frees goes to phonons that it would hardly give light, so its peak and width are only for information. In our tests in GaN, this method's emission peaks were 0.15 to 0.9 eV too low.", "These further numbers aren't settled. A state at a charge of −2 isn't counted, since a carrier is too loosely held for this method to be trusted on its energy. If it is counted, then by r²SCAN's own states, at +3, +1, 0, −1, −2 and −3, (−1/−2) lies 0.05 eV below the conduction-band bottom. A carrier in a wide orbital is counted from its band edge there, and moves with it from r²SCAN to HSE06. The energy of so spread an electron depends on the cell. At its one k-point, the perfect crystal's lowest empty level lies 0.10 eV above the conduction-band bottom.", "These numbers aren't settled, and are only for information. With the Fermi level at the valence-band top, the formation energy came out at 6.23 eV at a charge of −3.", "O₂ is taken as no richer than at 1000 K and 1 bar, and all else is at 0 K. No growth is in equilibrium with so unstable a crystal. Its own atoms' chemical potentials are on average 0.09 eV higher than those that are used, and one element's may be many times that, which would shift the formation energies, but not the levels."]}, "run_times": {"this_property": ["Our DFT code, r²SCAN single point (14 atoms, 60 k-points): 7 s on 4 vCPUs (AMD EPYC).", "Our DFT code, HSE06 single point with band energies (14 atoms, 90 k-points, bands at 4 k-points): 2.4 min on 16 vCPUs (AMD EPYC).", "Our DFT code, r²SCAN single point with band energies (14 atoms, 96 k-points, bands at 4 k-points): 11 s on 4 vCPUs (AMD EPYC).", "Our DFT code, r²SCAN DFPT Γ-point phonons, permittivity and Born charges with their ground state (14 atoms, 144 k-points, further k-points of its own for the field's response): 2.7 min on 16 vCPUs (AMD EPYC).", "pydefect, finite-size charge corrections, 43 runs: 2 to 3 s each on 4 vCPUs, summing to 98 s.", "Its runs, timed or not, include those on the perfect crystal, and any on an element, but not those behind its hull of competing phases."]}}